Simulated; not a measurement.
{"formula": "Y6Zn2S", "space_group": "P2_1/c", "property": "magnetic ground state among collinear orders", "method": {"name": "r²SCAN", "program": "dft", "known_error": "On metals with no moment on V to Ni or in an f shell in our tests, it told rightly whether a magnet has a net moment or is an antiferromagnet in 4 of 7, gave moments to 7 of 18 that have no magnetic order, and made weak magnets' moments several times too large. Its competing phases and elements may have used any of our builds. Put on one zero, their energies agreed within 0.13 meV per atom in nine of ten, but about one magnetic run in fifty ended in another state."}, "notes": ["The moments are spins alone, and a site's is that within a sphere whose radius is about 0.4 of its atom's shortest bond.", "A label such as Y1 counts that element's sites, in the structure's order.", "The polarisation is averaged over about 0.1 eV."], "caution": "Some of these results are doubtful; see the notes after them.", "values": {"magnetic_order": "ferromagnetic", "kind_of_order_is_decided_in_this_method": true, "net_moment_μB_per_formula_unit": 1.99, "magnetisation_T": 0.095, "site_moments_μB": {"Y1": 0.13, "Y2": 0.09, "Y3": 0.09, "Zn": -0.07}, "spin_polarisation_at_fermi_level_percent": 77, "list_of_orders": [{"order": "parallel spins", "energy_meV_per_magnetic_atom": 0}, {"order": "no moments", "energy_meV_per_magnetic_atom": 21}]}, "structure": {"cell": {"a": 6.534, "b": 7.392, "c": 12.12, "beta": 123.83}, "sites": [["Y", "4e", 0.1112, 0.1734, 0.44], ["Y", "4e", 0.2695, 0.6949, 0.4352], ["Y", "4e", 0.3955, 0.0358, 0.2558], ["Zn", "4e", 0.1955, 0.1065, 0.7575], ["S", "2a", 0, 0, 0]], "relaxed_in": "r²SCAN", "starting_structure": "a calculated one from the Alexandria database"}, "ground_state": {"method": "r²SCAN", "program": "dft", "energy_above_hull_meV_per_atom": 35}, "notes_on_the_results": {"notes": ["By their coarse meshes of k-points, the list's energies can be several meV off.", "The pairs that S bridges at over 140° are Y–S–Y at 5.42 Å (180°) and 5.46 Å (180°), all parallel. DFT often gives a metal weak moments that the real one lacks, so this one's may not be real.", "This is the lowest state found from seven collinear starts. The list's distances and energies, per Y or Zn atom, are from rougher runs with fewer k-points, on the structure relaxed from parallel spins. With the two compared states relaxed and with the full k-points, the best other state lies 16.0 meV per Y or Zn atom higher."]}}